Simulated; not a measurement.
{"formula": "Zr2SeS2", "space_group": "Immm", "property": "relaxed structure and formation energy", "method": {"name": "r²SCAN", "program": "dft", "known_error": "On compounds other than oxides and halides in our tests, it missed measured formation enthalpies by 0.06 eV per atom and volumes by 1.6% on average. Its competing phases and elements may have used any of our builds. Put on one zero, their energies agreed within 0.13 meV per atom in nine of ten, but about one magnetic run in fifty ended in another state."}, "notes": ["A learned potential took the relaxation's first steps, and DFT finished it. No distortion of lower symmetry was looked for, except any that an order of spins or orbitals brings, so the crystal may be unstable against one.", "The hull is built from a list of measured and predicted phases of these elements, in the same method. Most of those were relaxed by a learned potential and then loosely by DFT, which in a few left the potential's cell as it was.", "In our tests the cohesive energies of 22 transition metals missed by 0.4 eV per atom on average, and a compound carries its elements' errors in proportion.", "The states at the Fermi level are averaged over about 0.1 eV."], "structure": {"cell": {"a": 3.731, "b": 5.111, "c": 11.303}, "sites": [["Zr", "4i", 0, 0, 0.1724], ["Se", "2b", 0, 0.5, 0.5], ["S", "4j", 0.5, 0, 0.3349]], "relaxed_in": "r²SCAN", "before_relaxation": {"source": "a calculated one from the Alexandria database", "space_group": "Immm", "cell": {"a": 3.723, "b": 5.118, "c": 11.396}, "sites": [["Zr", "4i", 0, 0, 0.1734], ["Se", "2b", 0, 0.5, 0.5], ["S", "4j", 0.5, 0, 0.3369]]}}, "values": {"formation_energy_eV_per_atom": -1.721, "energy_above_hull_meV_per_atom": 58, "cohesive_energy_eV_per_atom": 5.68, "band_gap_eV": 0.0, "states_at_fermi_level_per_eV_per_atom": 0.43, "unenhanced_sommerfeld_coefficient_mJ_per_K2_per_mol_of_atoms": 1.02, "density_g_per_cm3": 5.02, "volume_Å3_per_atom": 21.55, "magnetic_order": "none", "dimensions_of_bonding": 3, "is_polar": false, "nearest_neighbours_Å": {"Zr–S": 2.56, "Zr–Se": 2.7}, "neighbours": {"Zr": "4 S (2 at 2.56 and 2 at 2.62 Å) and 2 Se at 2.70 Å [ZrS₄Se₂ octahedron]", "Se": "4 Zr at 2.70 Å", "S": "4 Zr (2 at 2.56 and 2 at 2.62 Å)"}, "shortest_distances_of_other_pairs_Å": {"Zr–Zr": 3.62}, "lowest_mixture_of_other_formulas": [{"formula": "Zr2S3", "space_group": "C2/m", "share_of_atoms": 0.5, "formation_energy_eV_per_atom": -1.866, "structure_is_by_analogy": true}, {"formula": "ZrSe2", "space_group": "P-3m1", "share_of_atoms": 0.3, "formation_energy_eV_per_atom": -1.577, "structure_is_from": "the Materials Project"}, {"formula": "ZrS", "space_group": "P-6m2", "share_of_atoms": 0.2, "formation_energy_eV_per_atom": -1.859, "structure_is_by_analogy": true}], "energy_above_that_mixture_meV_per_atom": 58}, "notes_on_the_results": {"notes": ["Through its 2 Se and 4 S, Zr shares edges with 7 Zr, and corners with 4 Zr (Zr–S/Se–Zr 176 to 180°).", "The formation energy is relative to ω-Zr (lower in r²SCAN than its usual form), trigonal Se and orthorhombic S₈.", "Another structure of this formula, one from Alexandria in space group C2/c, lies 20 meV per atom below the crystal. That structure has a formation energy of −1.740 eV per atom and 21.3 Å³ per atom, and is listed with 10 atoms in its primitive cell. On its own mesh of k-points, that structure's gap is zero in r²SCAN.", "No lower state came from starting with parallel or opposed spins."]}, "run_times": {"relaxation_and_ground_state": ["The learned potential PET-MAD, first guess at the structure, which DFT may not use (5 atoms): 13 s on 4 vCPUs (Intel Xeon).", "r²SCAN single point, 11 runs: from 7 s (5 atoms, 96 k-points, spin-polarised) to 21 s (10 atoms, 160 k-points, spin-polarised, light settings) on 4 vCPUs (Intel Xeon), summing to 2.2 min.", "r²SCAN single point, 2 runs (10 atoms, spin-polarised, light settings): 7 s (216 k-points) and 10 s (200 k-points) on 16 vCPUs.", "r²SCAN relaxation (5 atoms, 432 k-points, 5 steps): 15 s on 4 vCPUs (Intel Xeon).", "r²SCAN relaxation (5 atoms, 960 k-points, 4 steps): 10 s on 16 vCPUs (Intel Xeon).", "r²SCAN single point with band energies (5 atoms, 480 k-points, bands at 327 k-points): 21 s on 4 vCPUs (Intel Xeon).", "Together these used 19 vCPU-minutes."]}}